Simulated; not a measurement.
{"formula": "Li16Ta2ON8", "space_group": "R-3", "property": "Seebeck coefficient against doping and temperature", "of": {"carriers": "holes"}, "method": {"name": "Boltzmann equation at a constant relaxation time, on HSE06's bands with spin–orbit coupling, as our own script fitted them to its levels and r²SCAN's", "program": "The DFT code and BoltzTraP2 26.3.1", "known_error": "In our only tests with gaps over 1 eV in r²SCAN, on three oxides and TiCoSb, whose gaps reach 2.2 eV, it fell short of all 14 measured coefficients, typically by a third. Our checks add no k-points between the lines that a note describes, so a value can occasionally be off by several times what they show, above all where many bands cross near an edge, as in a supercell."}, "notes": ["Each mass is that of one parabolic band with as many holes and the same conductivity or Seebeck coefficient.", "The values without an axis are for grains of all orientations side by side.", "While one sign of carrier conducts, the coefficient depends on how the relaxation time changes with energy, and not on its length. The second set of values has scattering in proportion to the density of states, which in doped crystals missed measurements by more, nearly always falling short, and sometimes had the wrong sign.", "Doping only moves the Fermi level in the static crystal's bands, which is crude at 10²¹ per cm³. Phonon drag and polarons are left out, and whether the crystal can be so doped or so heated isn't calculated.", "The remaining notes are on the crystal's structure and ground state.", "The gap in r²SCAN is typically 20 to 30% too narrow, by our tests."], "caution": "Some of these results are doubtful; see the notes after them.", "structure": {"cell": {"a": 5.939, "c": 25.298}, "sites": [["Li", "6c", 0, 0, 0.0775], ["Li", "6c", 0, 0, 0.4174], ["Li", "18f", 0.0076, 0.3676, 0.3097], ["Li", "18f", 0.0239, 0.3898, 0.8085], ["Ta", "6c", 0, 0, 0.2494], ["O", "3a", 0, 0, 0], ["N", "6c", 0, 0, 0.3265], ["N", "18f", 0.0011, 0.3119, 0.2246]], "relaxed_in": "r²SCAN", "starting_structure": "a calculated one from the Materials Project"}, "values": {"net_doping_per_cm3": [1e+18, 1e+19, 1e+20, 1e+21], "seebeck_coefficient_microvolt_per_K": {"300 K": [763, 564, 367, 172], "600 K": [821, 622, 424, 226], "900 K": [856, 658, 460, 262]}, "seebeck_coefficient_with_scattering_by_density_of_states_microvolt_per_K": {"300 K": [722, 523, 326, 139], "600 K": [799, 600, 402, 207], "900 K": [845, 646, 448, 252]}, "seebeck_coefficient_by_axis_microvolt_per_K": {"a": {"300 K": [764, 566, 368, 176], "600 K": [824, 626, 427, 229], "900 K": [859, 660, 462, 264]}, "c": {"300 K": [761, 563, 365, 168], "600 K": [816, 617, 419, 220], "900 K": [853, 654, 456, 258]}}, "conductivity_over_relaxation_time_1e18_per_ohm_m_s": {"300 K": [0.0066, 0.066, 0.66, 5.9], "600 K": [0.0042, 0.042, 0.41, 3.9], "900 K": [0.0031, 0.03, 0.3, 2.9]}, "conductivity_over_relaxation_time_by_axis_1e18_per_ohm_m_s": {"a": {"300 K": [0.006, 0.06, 0.59, 5.3], "600 K": [0.0039, 0.038, 0.38, 3.6], "900 K": [0.0028, 0.028, 0.28, 2.7]}, "c": {"300 K": [0.0079, 0.079, 0.79, 7.1], "600 K": [0.0048, 0.048, 0.48, 4.4], "900 K": [0.0035, 0.035, 0.34, 3.2]}}, "fermi_level_below_the_valence_band_top_eV": {"300 K": [-0.17, -0.12, -0.05, 0.01], "600 K": [-0.41, -0.29, -0.17, -0.04], "900 K": [-0.65, -0.47, -0.29, -0.11]}, "conductivity_mass_in_electron_masses": {"300 K": [4.2, 4.2, 4.3, 4.8], "600 K": [6.7, 6.7, 6.8, 7.3], "900 K": [9.2, 9.2, 9.3, 9.8]}, "seebeck_mass_in_electron_masses": {"300 K": [8.1, 8.1, 8.0, 7.5], "600 K": [6.3, 6.3, 6.3, 6.0], "900 K": [5.5, 5.5, 5.5, 5.4]}, "highest_power_factor_over_relaxation_time_1e10_W_per_m_K2_s": {"300 K": 18, "600 K": 20, "900 K": 20}, "doping_at_that_power_factor_per_cm3": {"300 K": 9e+20, "600 K": 1e+21, "900 K": 1e+21}, "seebeck_coefficient_at_that_power_factor_microvolt_per_K": {"300 K": 182, "600 K": 226, "900 K": 262}, "gap_of_these_bands_eV": 4.5}, "ground_state": {"method": "r²SCAN", "program": "dft", "energy_above_hull_meV_per_atom": 0, "magnetic_order": "none"}, "notes_on_the_results": {"notes": ["The bands are r²SCAN's, corrected by a fit to HSE06's own levels at 34 k-points. Near the edges the fit misses a point that is left out of it by about 3 meV, on average.", "The bands have a gap of 4.50 eV, against a gap of 3.94 eV in r²SCAN with spin–orbit coupling.", "Within 0.3 eV of their top, the valence bands have maxima at a point near k = (0.51, −0.25, 1.35) (6 valleys), at a point near k = (0.65, −0.35, 0.42) (2 valleys, 0.05 eV lower) and at a point near k = (0.33, −0.21, 1.42) (6 valleys, 0.20 eV lower). Here k is in the reciprocal axes of the conventional cell. Valleys with a barrier of under 15 meV between them count as one. Where two bands cross, the interpolation can make the crossing look like a valley.", "The sums count the calculated bands' states within 1.2 eV of the band edges, with BoltzTraP2's limit on the Fermi function's argument (fd._FD_XMAX) set to 60. For the second set, our script finds the mean squared velocity at each energy in bins of 0.005 meV, on up to eight randomly shifted k-meshes.", "BoltzTraP2 interpolated the bands from 738 k-points that symmetry leaves distinct, and misses further points near the edges by about 1 meV. The crystal's lattice planes lie up to 8.4 Å apart, so each k-point near a band edge was put on a line of 16 across the zone, at right angles to those planes. As a check, the sums were repeated with lines of half as many, and with a Fourier series that is smoother from one line to the next, each time with other random shifts. That changes the given tables of Seebeck coefficients and conductivities by 1% or less, with a coefficient's size taken as at least 86 μV/K and at most 500.", "The highest power factor is sought among the dopings of 10¹⁷ to 10²¹ per cm³ that give the coefficient the carriers' own sign, and leave the Fermi level within 0.5 eV of the gap. At 600 and 900 K it is still rising at one of those limits."]}, "run_times": {"this_property": ["r²SCAN+SOC single point with band energies, 6 runs (27 atoms, 49 k-points): from 8 s (bands at 4 k-points) to 37 s (bands at 91 k-points) on 16 vCPUs (Intel Xeon), summing to 2.3 min.", "Gaussian-process model of a hybrid's correction to the bands, 3 runs: 1 to 2 s each on 4 vCPUs (AMD EPYC), summing to 5 s.", "HSE06+SOC single point with band energies, 2 runs (27 atoms, 16 k-points, light settings): 2.7 min (bands at 12 k-points) and 5.3 min (bands at 18 k-points) on 16 vCPUs (Intel Xeon).", "r²SCAN+SOC single point with band energies, 5 runs (27 atoms, 49 k-points): from 41 s (bands at 99 k-points) to 2.5 min (bands at 98 k-points) on 16 vCPUs (Intel Xeon), summing to 7.5 min.", "BoltzTraP2, band interpolation and Boltzmann transport, 3 runs (27 atoms, 14 bands): from 19 s (518 irreducible k-points) to 20 s (738 irreducible k-points) on 4 vCPUs (Intel Xeon), summing to 58 s.", "BoltzTraP2, band interpolation and search for valleys (27 atoms, 14 bands, 251 irreducible k-points): 3 s on 4 vCPUs (Intel Xeon).", "Together these used 4.8 vCPU-hours."]}}